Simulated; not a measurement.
{"formula": "NaAsF4", "space_group": "P2_1/c", "property": "relaxed structure and formation energy", "method": {"name": "r²SCAN+rVV10", "program": "dft", "known_error": "On layered crystals in our tests, it missed measured formation enthalpies by 0.08 eV per atom and volumes by 1.9% on average; but in 131 F-rich crystals, r²SCAN+rVV10, mostly without a U, made every volume smaller than the measured one, by 6% on average. Its competing phases and elements may have used any of our builds. Put on one zero, their energies agreed within 0.13 meV per atom in nine of ten, but about one magnetic run in fifty ended in another state."}, "notes": ["A learned potential took the relaxation's first steps, and DFT finished it. No distortion of lower symmetry was looked for, except any that an order of spins or orbitals brings, so the crystal may be unstable against one.", "The hull is built from a list of measured and predicted phases of these elements, in the same method. Most of those were relaxed by a learned potential and then loosely by DFT, which in a few left the potential's cell as it was.", "A label such as F1 counts that element's sites, in the structure's order.", "The formation energy is relative to bcc Na, grey As and F₂ molecules.", "The gap of a halide in r²SCAN+rVV10 is typically 25 to 35% too narrow, by our tests."], "caution": "Some of these results are doubtful; see the notes after them.", "values": {"formation_energy_eV_per_atom": -2.539, "energy_above_hull_meV_per_atom": 0, "cohesive_energy_eV_per_atom": 3.83, "band_gap_eV": 5.62, "gap_is_direct": false, "least_direct_gap_eV": 5.68, "density_g_per_cm3": 3.3, "volume_Å3_per_atom": 14.6, "magnetic_order": "none", "dimensions_of_bonding": 2, "is_polar": false, "nearest_neighbours_Å": {"As–F": 1.77, "Na–F": 2.23}, "neighbours": {"Na": "7 F (6 at 2.23 to 2.38 and 1 at 2.86 Å)", "As": "4 F at 1.77 to 1.97 Å", "F1": "1 As at 1.80 Å and 2 Na at 2.25 and 2.31 Å", "F2": "1 As at 1.97 Å and 3 Na (1 at 2.23, 1 at 2.38 and 1 at 2.86 Å)", "F3": "1 As at 1.77 Å and 1 Na at 2.30 Å", "F4": "1 As at 1.91 Å and 1 Na at 2.30 Å"}, "shortest_distances_of_other_pairs_Å": {"Na–Na": 3.85}, "lowest_mixture_of_other_formulas": [{"formula": "NaAs2F7", "space_group": "P2_1/c", "share_of_atoms": 0.833, "formation_energy_eV_per_atom": -2.448, "structure_is_by_analogy": true}, {"formula": "NaF", "space_group": "Fm-3m", "share_of_atoms": 0.167, "formation_energy_eV_per_atom": -2.981, "structure_is_from": "the Materials Project"}], "energy_above_that_mixture_meV_per_atom": -2}, "structure": {"cell": {"a": 7.812, "b": 5.448, "c": 8.255, "beta": 94.13}, "sites": [["Na", "4e", 0.1422, 0.1901, 0.1634], ["As", "4e", 0.3179, 0.6958, 0.3453], ["F", "4e", 0.1194, 0.6365, 0.8386], ["F", "4e", 0.1696, 0.0751, 0.9067], ["F", "4e", 0.2709, 0.569, 0.1491], ["F", "4e", 0.3907, 0.5239, 0.7305]], "relaxed_in": "r²SCAN+rVV10", "before_relaxation": {"source": "a guess, made by putting other elements into another crystal's structure, and relaxing or resizing it with learned potentials", "space_group": "P2_1/c", "cell": {"a": 8.026, "b": 5.592, "c": 8.47, "beta": 92.38}, "sites": [["Na", "4e", 0.1434, 0.1731, 0.1661], ["As", "4e", 0.3072, 0.6778, 0.3374], ["F", "4e", 0.115, 0.6567, 0.8338], ["F", "4e", 0.1606, 0.0845, 0.9041], ["F", "4e", 0.2664, 0.5478, 0.1485], ["F", "4e", 0.383, 0.5547, 0.7232]]}}, "notes_on_the_results": {"notes": ["Through its 7 F, Na shares edges with 3 Na and 3 As, and corners with 2 Na and 1 As. Through its 4 F, As shares edges with 3 Na, and a corner with 1 Na.", "The strongest bonds, judged by their lengths, form layers, and the shortest contact between those is As–F at 2.69 Å.", "Learned potentials relaxed some other structures of this formula and put them higher, and DFT didn't calculate them, so one may still be lower.", "No moments survive from a start with parallel spins.", "The band gap is indirect, from Γ to a point near k = (0.5, 0.31, 0). The least direct gap lies at Γ. Here k is in the reciprocal axes of the conventional cell."]}, "run_times": {"relaxation_and_ground_state": ["The learned potential PET-MAD, first guess at the structure, which DFT may not use (24 atoms): 28 s on 4 vCPUs (Intel Xeon).", "r²SCAN+rVV10 single point (24 atoms, 24 k-points, spin-polarised): 16 s on 16 vCPUs (Intel Xeon).", "r²SCAN+rVV10 relaxation, 2 runs (24 atoms): 12 s (120 k-points, 2 steps) and 16 s (24 k-points, 11 steps) on 16 vCPUs (Intel Xeon).", "r²SCAN+rVV10 single point with band energies, 2 runs (24 atoms, 32 k-points): 4 s (bands at 14 k-points) and 10 s (bands at 85 k-points) on 16 vCPUs (AMD EPYC).", "Together these used 17 vCPU-minutes."]}}